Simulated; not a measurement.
{"formula": "FeCo2Ge2", "space_group": "Pmma", "property": "surface energy and work function", "of": {"face": "(0 0 1)", "terminations": ["Ge, with Co at 0.21 Å beneath it as cut", "Ge, with 2 Co at 0.79 Å beneath it as cut"]}, "method": {"name": "r²SCAN on a slab", "program": "dft", "known_error": "In our r²SCAN tests on four faces of Fe and Ni, work functions were 0.25 to 1.0 eV too low, and Fe's mean surface energy matched measurement; other magnets' are untested."}, "notes": ["The slab was started in the crystal's magnetic order, and no other was tried at the face.", "The surface stress is rough: in our test on one face of a metal, it went from 0.8 to 1.9 N/m with the mesh and the thickness.", "The moments are sizes, for each element's outermost atoms, however deep those lie. Each is within a sphere whose radius is about 0.4 of its atom's shortest bond, so a change in that bond at the face changes the value by that alone.", "The cut breaks 21.2 Co–Ge (2.39 Å), 10.6 Co–Co (2.57 Å) and 10.6 Fe–Ge (2.86 Å) bonds per nm², for the two new faces together.", "The slab's two sides differ, so its energy and stress are their means, and any pair of numbers is in the order of the terminations.", "The slab is bare and stoichiometric. A learned potential (PET-OMat) chose its cut and starting positions, from which r²SCAN relaxed it, with its middle held. A reconstruction may have been missed, and no other thickness was tried.", "The remaining notes are on the crystal's structure and ground state.", "r²SCAN puts the magnetic metals Cr, Fe and Co too low in energy beside many of their compounds, so one that has been made can seem unstable, most of all where that element is among its competing phases.", "r²SCAN can give a metal moments that are too large, or that the real one lacks, and can choose the wrong order."], "caution": "The crystal's structure or ground state is in some doubt; see the notes after the results.", "values": {"mean_surface_energy_J_per_m2": 1.48, "work_function_eV": [4.75, 4.63], "mean_tensile_surface_stress_averaged_over_directions_N_per_m": 1.0, "outer_atoms_move_out_from_slab_middle_A": [{"Ge": 0.02}, {"Ge": -0.21}], "moment_within_spheres_of_topmost_atoms_μB": [{"Co": 1.78, "Fe": 2.85}, {"Co": 0.37, "Fe": 2.75}], "their_moment_within_spheres_in_the_crystal_μB": [{"Co": 1.01, "Fe": 2.75}, {"Co": 0.15, "Fe": 2.75}]}, "structure": {"cell": {"a": 4.974, "b": 3.788, "c": 6.719}, "sites": [["Fe", "2a", 0, 0, 0], ["Co", "2d", 0, 0.5, 0.5], ["Co", "2f", 0.25, 0.5, 0.165], ["Ge", "2e", 0.25, 0, 0.3828], ["Ge", "2f", 0.25, 0.5, 0.8044]], "relaxed_in": "r²SCAN", "starting_structure": "a calculated one from the Alexandria database", "slab": {"atoms": 20, "thickness_A": 13.4, "surface_cell": {"a": 3.79, "b": 4.97, "gamma": 90.0}}}, "ground_state": {"method": "r²SCAN", "program": "dft", "energy_above_hull_meV_per_atom": 110, "magnetic_order": "ferromagnetic", "kind_of_order_is_decided_in_this_method": false}, "notes_on_the_results": {"notes": ["The remaining notes are on the crystal's structure and ground state.", "The magnetic order is undecided, since the lowest states are too close to rank with confidence."]}, "run_times": {"this_property": ["The learned potential PET-OMat, first guess at the structure, which DFT may not use (10 atoms): 8 s on 4 vCPUs (Intel Xeon).", "The learned potential PET-OMat, screening and relaxations of candidate slabs, 3 runs (at most 96 atoms): from 61 s (1 face) to 2.9 min (14 faces) on 16 vCPUs (AMD EPYC), summing to 4.9 min.", "r²SCAN relaxation in a fixed cell, 6 runs (spin-polarised, cell with vacuum): from 65 s (20 atoms, 80 k-points, 5 steps) to 10 min (60 atoms, 30 k-points, 8 steps) on 16 vCPUs (AMD EPYC), summing to 29 min.", "r²SCAN single point, 11 runs (spin-polarised): from 37 s (10 atoms, 1,650 k-points) to 14 min (60 atoms, 60 k-points, cell with vacuum) on 16 vCPUs (AMD EPYC), summing to 35 min.", "Together these used 18 vCPU-hours.", "These runs were for 6 cuts of its faces together."]}}